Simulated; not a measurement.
{"formula": "Y5Au4Al", "space_group": "P4/mmm", "property": "relaxed structure and formation energy", "method": {"name": "r²SCAN", "program": "our DFT code", "known_error": "On alloys and other crystals with few anions or none in our tests, it missed measured formation enthalpies by 0.05 eV per atom and volumes by 1.5% on average. Its competing phases and elements may have used any of our builds. Put on one zero, their energies agreed within 0.13 meV per atom in nine of ten, but about one magnetic run in fifty ended in another state."}, "notes": ["A learned potential took the relaxation's first steps, and DFT finished it. No distortion of lower symmetry was looked for, except any that an order of spins or orbitals brings, so the crystal may be unstable against one.", "The values with spin–orbit coupling rest on a further run, with no atom moved. All the others leave it out. In our tests on six compounds, our DFT code and VASP differed by 0.01 eV per atom on average in the coupling's effect on the formation energy.", "The hull is built from a list of measured and predicted phases of these elements, in the same method. Most of those were relaxed by a learned potential and then loosely by DFT, which in a few left the potential's cell as it was.", "In our tests the cohesive energies of 22 transition metals missed by 0.4 eV per atom on average, and a compound carries its elements' errors in proportion.", "The states at the Fermi level are averaged over about 0.1 eV.", "A label such as Y1 counts that element's sites, in the structure's order.", "The formation energy is relative to hcp Y (ferromagnetic in r²SCAN, unlike the real metal; the moments lower that metal by about 40 meV per Y atom), fcc Au and fcc Al.", "Our list of phases has no other structure of this formula, so none was compared."], "structure": {"cell": {"a": 3.586, "c": 18.014}, "sites": [["Y", "1a", 0, 0, 0], ["Y", "2g", 0, 0, 0.1989], ["Y", "2g", 0, 0, 0.3973], ["Au", "2h", 0.5, 0.5, 0.0985], ["Au", "2h", 0.5, 0.5, 0.3012], ["Al", "1d", 0.5, 0.5, 0.5]], "relaxed_in": "r²SCAN", "before_relaxation": {"source": "a calculated one from the Alexandria database", "space_group": "P4/mmm", "cell": {"a": 3.592, "c": 18.222}, "sites": [["Y", "1a", 0, 0, 0], ["Y", "2g", 0, 0, 0.2001], ["Y", "2g", 0, 0, 0.3983], ["Au", "2h", 0.5, 0.5, 0.0988], ["Au", "2h", 0.5, 0.5, 0.3018], ["Al", "1d", 0.5, 0.5, 0.5]]}}, "values": {"formation_energy_eV_per_atom": -0.82, "energy_above_hull_meV_per_atom": 44, "cohesive_energy_eV_per_atom": 4.61, "band_gap_eV": 0.0, "states_at_fermi_level_per_eV_per_atom": 0.53, "unenhanced_sommerfeld_coefficient_mJ_per_K2_per_mol_of_atoms": 1.25, "density_g_per_cm3": 9.03, "volume_Å3_per_atom": 23.16, "magnetic_order": "none", "formation_energy_with_spin_orbit_eV_per_atom": -0.84, "band_gap_with_spin_orbit_eV": 0.0, "states_at_fermi_level_with_spin_orbit_per_eV_per_atom": 0.51, "dimensions_of_bonding": 3, "is_polar": false, "nearest_neighbours_Å": {"Y–Au": 3.07, "Y–Al": 3.14}, "neighbours": {"Y1": "8 Au at 3.10 Å and 6 Y (2 at 3.58 and 4 at 3.59 Å)", "Y2": "8 Au (4 at 3.11 and 4 at 3.13 Å) and 6 Y (1 at 3.57, 1 at 3.58 and 4 at 3.59 Å)", "Y3": "4 Au at 3.07 Å, 4 Al at 3.14 Å and 5 Y (1 at 3.57 and 4 at 3.59 Å)", "Au1": "8 Y (4 at 3.10 and 4 at 3.11 Å) and 6 Au (1 at 3.55, 4 at 3.59 and 1 at 3.65 Å)", "Au2": "8 Y (4 at 3.07 and 4 at 3.13 Å), 1 Al at 3.58 Å and 5 Au (4 at 3.59 and 1 at 3.65 Å)", "Al": "8 Y at 3.14 Å"}, "shortest_distances_of_other_pairs_Å": {"Al–Al": 3.59}, "lowest_mixture_of_other_formulas": [{"formula": "YAu", "space_group": "Cmcm", "share_of_atoms": 0.7, "formation_energy_eV_per_atom": -0.957, "structure_is_from": "the Materials Project"}, {"formula": "YAl2", "space_group": "Fd-3m", "share_of_atoms": 0.15, "formation_energy_eV_per_atom": -0.581, "structure_is_from": "the Materials Project"}, {"formula": "Y2Au", "space_group": "Pnma", "share_of_atoms": 0.15, "formation_energy_eV_per_atom": -0.709, "structure_is_from": "the Materials Project"}], "energy_above_that_mixture_meV_per_atom": 44}, "notes_on_the_results": {"notes": ["The relaxed crystal is itself among the listed phases, one from Alexandria.", "No lower state came from starting with parallel spins."]}, "run_times": {"relaxation_and_ground_state": ["The learned potential PET-MAD, first guess at the structure, which DFT may not use (10 atoms): 13 s on 4 vCPUs (AMD EPYC).", "Our DFT code, r²SCAN single point, 5 runs (10 atoms): from 10 s (144 k-points, light settings) to 22 s (392 k-points) on 4 vCPUs (AMD EPYC), summing to 84 s.", "Our DFT code, r²SCAN relaxation (10 atoms, 162 k-points, 4 steps): 10 s on 16 vCPUs (AMD EPYC).", "Our DFT code, r²SCAN single point with band energies (10 atoms, 256 k-points, bands at 124 k-points): 9 s on 16 vCPUs (AMD EPYC).", "Our DFT code, r²SCAN single point with density of states (10 atoms, 98 k-points, 784-point k-mesh for the density of states): 24 s on 4 vCPUs (Intel Xeon).", "Our DFT code, r²SCAN+SOC single point with density of states (10 atoms, 98 k-points, 784-point k-mesh for the density of states): 27 s on 16 vCPUs (AMD EPYC).", "Together these used 20 vCPU-minutes."]}}